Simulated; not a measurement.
{"formula": "Ca2LaSbO6", "space_group": "R-3", "property": "relaxed structure and formation energy", "method": {"name": "r²SCAN", "program": "dft", "known_error": "On oxides and halides in our tests, it missed measured formation enthalpies by 0.07 eV per atom and volumes by 1% on average. Its competing phases and elements may have used any of our builds. Put on one zero, their energies agreed within 0.13 meV per atom in nine of ten, but about one magnetic run in fifty ended in another state."}, "notes": ["A learned potential took the relaxation's first steps, and DFT finished it. No distortion of lower symmetry was looked for, except any that an order of spins or orbitals brings, so the crystal may be unstable against one.", "The values with spin–orbit coupling rest on a further run, with no atom moved. All the others leave it out.", "The hull is built from a list of measured and predicted phases of these elements, in the same method. Most of those were relaxed by a learned potential and then loosely by DFT, which in a few left the potential's cell as it was.", "The formation energy is relative to fcc Ca, double hcp La, rhombohedral Sb and O₂ molecules.", "The gap in r²SCAN is typically 20 to 30% too narrow, by our tests."], "values": {"formation_energy_eV_per_atom": -2.835, "energy_above_hull_meV_per_atom": 83, "cohesive_energy_eV_per_atom": 5.6, "band_gap_eV": 4.64, "gap_is_direct": false, "least_direct_gap_eV": 4.98, "density_g_per_cm3": 5.01, "volume_Å3_per_atom": 14.47, "magnetic_order": "none", "formation_energy_with_spin_orbit_eV_per_atom": -2.832, "band_gap_with_spin_orbit_eV": 4.64, "least_direct_gap_with_spin_orbit_eV": 4.98, "dimensions_of_bonding": 3, "is_polar": false, "nearest_neighbours_Å": {"Sb–O": 2.0, "Ca–O": 2.33, "La–O": 2.4}, "neighbours": {"Ca": "6 O (3 at 2.33 and 3 at 2.54 Å)", "La": "6 O at 2.40 Å [LaO₆ octahedron, angles 82 to 98°]", "Sb": "6 O at 2.00 Å [SbO₆ octahedron]", "O": "1 Sb at 2.00 Å, 2 Ca at 2.33 and 2.54 Å and 1 La at 2.40 Å"}, "shortest_distances_of_other_pairs_Å": {"Ca–Sb": 3.16, "Ca–La": 3.51, "Ca–Ca": 3.77}, "lowest_mixture_of_other_formulas": [{"formula": "Ca2La3Sb3O14", "space_group": "R-3m", "share_of_atoms": 0.733, "formation_energy_eV_per_atom": -2.784, "structure_is_by_analogy": true}, {"formula": "CaO", "space_group": "Fm-3m", "share_of_atoms": 0.267, "formation_energy_eV_per_atom": -3.219, "structure_is_from": "the Materials Project"}], "energy_above_that_mixture_meV_per_atom": 65}, "structure": {"cell": {"a": 5.932, "c": 14.24}, "sites": [["Ca", "6c", 0, 0, 0.2784], ["La", "3a", 0, 0, 0], ["Sb", "3b", 0, 0, 0.5], ["O", "18f", 0.0506, 0.4099, 0.2504]], "relaxed_in": "r²SCAN", "before_relaxation": {"source": "a guess, made by putting other elements into a structure that a learned potential had relaxed, and scaling its cell", "space_group": "R-3", "cell": {"a": 5.905, "c": 14.382}, "sites": [["Ca", "6c", 0, 0, 0.2715], ["La", "3a", 0, 0, 0], ["Sb", "3b", 0, 0, 0.5], ["O", "18f", 0.0316, 0.4147, 0.251]]}}, "notes_on_the_results": {"notes": ["Through its 6 O, Ca shares a face with 1 Sb, edges with 3 Ca and 3 La, and corners with 3 Sb. Through its 6 O, La shares edges with 6 Ca, and corners with 6 Sb. Through its 6 O, Sb shares faces with 2 Ca, and corners with 6 Ca and 6 La.", "The crystal lies 83 meV per atom above another structure of this formula, one from the Materials Project in space group Pc. That structure has a formation energy of −2.918 eV per atom and 13.7 Å³ per atom, and is listed with 20 atoms in its primitive cell. On its own mesh of k-points, that structure's gap is 4.7 eV in r²SCAN.", "No moments survive from a start with parallel spins.", "The band gap is indirect, from the zone-boundary point k = (0.5, 0, 0.5) to Γ. The least direct gap lies at a point near k = (0, 0, 0.14). Here k is in the reciprocal axes of the conventional cell."]}, "run_times": {"relaxation_and_ground_state": ["The learned potential PET-MAD, first guess at the structure, which DFT may not use (10 atoms): 12 s on 4 vCPUs (Intel Xeon).", "r²SCAN single point, 3 runs (10 atoms): from 5 s (50 k-points) to 15 s (7×7×7 k-mesh) on 4 vCPUs (Intel Xeon), summing to 27 s.", "r²SCAN relaxation (10 atoms, 4×4×4 k-mesh, 5 steps): 11 s on 4 vCPUs (Intel Xeon).", "r²SCAN single point with band energies, 3 runs (10 atoms, 4×4×4 k-mesh): from 9 s (bands at 40 k-points) to 15 s (bands at 81 k-points) on 4 vCPUs (Intel Xeon), summing to 36 s.", "r²SCAN+SOC single point with band energies (10 atoms, 50 k-points, bands at 10 k-points): 12 s on 4 vCPUs (Intel Xeon).", "Together these used 6.5 vCPU-minutes."]}}